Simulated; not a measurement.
{"formula": "LiBaAgSiS4", "space_group": "I-4", "property": "effective masses", "method": {"name": "r²SCAN without spin–orbit coupling or phonons, as the bare bands' conductivity masses, averaged over each edge's carriers at 300 K", "program": "The DFT code and BoltzTraP2 26.3.1", "known_error": "In our tests against HSE06 with spin–orbit coupling, r²SCAN's mean masses were 8% off for the electrons of 12 semiconductors and 13% off for the holes of nine, which were mostly too light."}, "notes": ["A carrier's mass is the harmonic mean over directions.", "The distance to the next band is the least at one k-point, among the states within 0.1 eV of the edge.", "Coordinates of k are in the reciprocal axes of the conventional cell.", "The remaining notes are on the crystal's structure and ground state.", "r²SCAN puts Cu's and Ag's filled d levels too high, so such a compound's gap is typically 0.6 to 1.1 eV too narrow, and can close."], "values": {"electron_mass_mₑ": 0.49, "electron_masses_by_direction_mₑ": {"in the ab plane": 0.53, "along c": 0.43}, "electron_density_of_states_mass_mₑ": 0.48, "effective_density_of_conduction_states_at_300_K_per_cm3": 8.5e+18, "conduction_bottom_at": "zone-boundary point k = (0, 0, 1)", "distance_to_the_next_conduction_band_eV": 1.34, "hole_mass_mₑ": 0.87, "hole_masses_by_direction_mₑ": {"in the ab plane": 0.82, "along c": 1.0}, "hole_density_of_states_mass_mₑ": 0.83, "effective_density_of_valence_states_at_300_K_per_cm3": 1.9e+19, "valence_top_at": "zone-boundary point k = (0, 0, 1)", "distance_to_the_next_valence_band_eV": 0.98}, "structure": {"cell": {"a": 6.66, "c": 8.102}, "sites": [["Li", "2a", 0, 0, 0], ["Ag", "2b", 0, 0, 0.5], ["Ba", "2c", 0, 0.5, 0.25], ["Si", "2d", 0, 0.5, 0.75], ["S", "8g", 0.1776, 0.3073, 0.9009]], "relaxed_in": "r²SCAN", "starting_structure": "a calculated one from the Open Quantum Materials Database"}, "ground_state": {"method": "r²SCAN", "program": "dft", "energy_above_hull_meV_per_atom": 0, "magnetic_order": "none"}, "run_times": {"this_property": ["r²SCAN single point with band energies, 3 runs (8 atoms, 4×4×4 k-mesh): from 5 s (bands at 52 k-points) to 15 s (bands at 78 k-points) on 4 vCPUs, summing to 25 s.", "r²SCAN single point with band energies, 3 runs (8 atoms, 4×4×4 k-mesh): from 6 s (bands at 320 k-points) to 7 s (bands at 174 k-points) on 16 vCPUs (AMD EPYC), summing to 19 s.", "BoltzTraP2, band interpolation and Boltzmann transport (8 atoms, 2 bands, 283 irreducible k-points): 12 s on 4 vCPUs (Intel Xeon).", "Together these used 7.5 vCPU-minutes."]}}